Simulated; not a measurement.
{"fragment": "cyclo[C(CHCH3)CHCHCHCHCH]", "formula": "C8H9", "face": "Mo(110)", "about": "Part of a network of reactions for the thermal atomic layer deposition of Mo on itself. The slab was cut from the crystal at rev-vdW-DF2's lattice (a = 3.149 Å), and is 6.7 Å thick, with its lowest 50% of atoms held. In rev-vdW-DF2's tests of this slab with Cl, CO and an adatom, a finer k-mesh than the energies' moved an energy of adsorption by up to 0.03 eV (1.5%), a wider cell (where the site was the same) by 0.02 eV (0.8%), and more held layers by 0.02 eV (0.9%), where the percentages are of those energies' mean size. ", "method": "Plane-wave PAW DFT. rev-vdW-DF2 made the structures and vibrations, from starts that learned potentials proposed, and r²SCAN+rVV10, optB88-vdW and RPBE are single points on those structures. optB88-vdW is close kin to rev-vdW-DF2, so their agreement shows little, and RPBE has no dispersion, so it binds large fragments too weakly. A star marks what is adsorbed. Each fragment is alone in its cell on a clean face, where a film that grows is crowded and rough. Energies are electronic, with no zero-point energy unless they say so. The slab is Mo64, with its lowest 32 atoms held, in a cell of 1.12 nm² by 25 Å, with a dipole correction. Its k-mesh is 2×2 shifted for structures and 3×3 for energies, which are extrapolated from a Gaussian smearing of 0.2 eV. Each energy had a search for lower electronic states. rev-vdW-DF2's also tested for a magnet, and the other methods have spin only where it found one. Free molecules and solids were relaxed in rev-vdW-DF2 too, in cells and meshes of their own, and each method has one cutoff for them and the slab. Atoms count as bonded within 1.22 times the sum of their covalent radii plus 0.1 Å, and hollows of different stacking aren't told apart. Wavenumbers are with the slab held still, so by the reduced mass the stretch of a bond to one of its atoms is too low, by up to about half where that atom is much the lighter.", "search": "The learned potential PET-MAD relaxed 64 starts, which were made by docking it at random sites. It then tried 32 changes to the lowest. Another learned potential relaxed 96 more starts. DFT relaxed 5 of the proposed structures.", "known_errors": ["Against 9 binding energies of H, O and small molecules on Ru, Rh and Ir, derived from measurements, the mean absolute error was 0.33 eV (29% of the mean size) in rev-vdW-DF2, 0.49 (43%) in r²SCAN+rVV10, 0.33 (29%) in optB88-vdW and 0.29 (25%) in RPBE. In rev-vdW-DF2, all of them were too strong. RPBE's error is mostly that of NH₃ and two alkanes, which it binds too weakly or not at all. In rev-vdW-DF2, 7 differences between them of over 0.2 eV (0.61 on average) were 25% off, and 100% had the right sign. So rev-vdW-DF2 missed our pass mark (0.2 eV and 25%, with differences under 50% off and 85% right in sign). Trends between faces are barely tested. No measured case had a halogen, a precursor or a large ligand, or was on Mo or a compound.", "A random 75 early fragments were searched again, about three times as hard and from another seed. In rev-vdW-DF2 that found a state over 0.1 eV lower (3% of a mean formation energy) in 6 of them, by at most 0.8 eV. The larger ones among them had had about 50 to 65 starts on PET-MAD, where later ones have 112."], "first_starts_that_became_something_else_on_PET-MAD": {"cyclo[C(CHCH3)CHCHCCHCH]* + H*": 2, "cyclo[C(CHCH3)CCHCHCHCH]* + H*": 2, "cyclo[C(CHCH3)CHCCHCHCH]* + H*": 1, "cyclo[C(CHCH3)CCCHCHCH]* + 2 H*": 1}, "formation_energy_eV": {"reaction": "8 CH4(g) → cyclo[C(CHCH3)CHCHCHCHCH]* + 11.5 H2(g)", "rev-vdW-DF2": 4.85, "r²SCAN+rVV10": 5.59, "optB88-vdW": 5.03, "RPBE": 7.95, "range": "3.10 eV, 53% of their mean size (0.74 eV without RPBE)", "signs": "agree"}, "in_rev-vdW-DF2": {"bonded": "H to 1 Mo; C to 2 Mo (×3); C to 1 Mo (×4)", "bonds_to_the_slab_Å": {"H2–Mo(s)": [2.14], "C5–Mo(s)": [2.42, 2.46], "C7–Mo(s)": [2.15], "C8–Mo(s)": [2.47], "C10–Mo(s)": [2.22], "C12–Mo(s)": [2.59, 2.62], "C14–Mo(s)": [2.24], "C16–Mo(s)": [2.45, 2.52]}, "own_bonds_Å": {"C1–C5": 1.52, "C5–C7": 1.47, "C7–C8": 1.44, "C8–C10": 1.46, "C10–C12": 1.45, "C12–C14": 1.43, "C7–C16": 1.47, "C14–C16": 1.46}, "bader_charge_e": -1.26, "bader_charges_e": {"C1": -0.02, "C5": -0.28, "C7": -0.14, "C8": -0.18, "C10": -0.19, "C12": -0.16, "C14": -0.18, "C16": -0.27}, "work_function_eV": {"clean": 4.84, "with_it": 3.93}, "d_band_centre_of_the_bonded_atoms_when_clean_eV": -0.21, "largest_move_of_a_slab_atom_Å": 0.15, "wavenumbers_cm-1": "84 125 144 207 229 246 258 284 291 361 411 477 521 541 553 640 672 684 739 825 851 865 882 897 946 959 985 1021 1035 1065 1104 1119 1210 1241 1308 1314 1326 1353 1365 1381 1404 1496 2499 2735 2753 2918 2972 3026 3045 3067 3072", "poses_and_their_eV_above_it_on_the_structures_mesh": [["H to 1 Mo; C to 2 Mo (×3); C to 1 Mo (×4)", 0.0], ["C to 1 Mo (×4); H to 1 Mo; C to 2 Mo (×4)", 0.11], ["C to 1 Mo (×5); C to 2 Mo (×2)", 0.24], ["C to 2 Mo (×4); H to 1 Mo; C to 1 Mo (×3)", 0.31]], "structure_Å": "C1 0.00 0.00 2.68; H2 0.34 -0.92 2.11; H3 -1.07 -0.12 2.90; H4 0.57 -0.12 3.62; C5 0.27 1.34 2.02; H6 -0.54 2.08 2.23; C7 1.59 1.96 2.22; C8 2.78 1.14 2.20; H9 2.69 0.09 2.49; C10 4.11 1.74 2.33; H11 4.89 1.17 2.83; C12 4.21 3.19 2.32; H13 5.15 3.62 2.69; C14 3.05 4.02 2.27; H15 3.07 4.99 2.77; C16 1.77 3.39 1.97; H17 0.87 4.01 2.21; Mo(s) -0.13 -0.80 0.03; Mo(s) -1.08 1.83 0.03; Mo(s) 1.66 1.73 0.07; Mo(s) 4.46 1.76 0.13; Mo(s) 3.50 4.31 0.10; Mo(s) 0.71 4.40 0.00"}, "run_times": ["a search for a fragment's poses with the learned potential PET-MAD (81 atoms): 196 s on 16 vCPUs (AMD EPYC).", "relaxations with a learned potential, and not DFT (81 atoms): 17 s on one shared H100.", "rev-vdW-DF2 relaxation of a slab, 6 runs (64 to 81 atoms): 29 to 213 s each on 16 vCPUs (AMD EPYC).", "rev-vdW-DF2 single point on a slab, with a search for lower electronic states, 3 runs (64 to 81 atoms): 20 to 441 s each on 16 vCPUs (AMD EPYC).", "r²SCAN+rVV10 single point on a slab, with a search for lower electronic states, 2 runs (64 to 81 atoms): 166 to 229 s each on 16 vCPUs (AMD EPYC).", "optB88-vdW single point on a slab, with a search for lower electronic states, 2 runs (64 to 81 atoms): 41 to 74 s each on 16 vCPUs (AMD EPYC).", "RPBE single point on a slab, with a search for lower electronic states, 2 runs (64 to 81 atoms): 45 to 54 s each on 16 vCPUs (AMD EPYC).", "rev-vdW-DF2 force constants of an adsorbate by finite differences in the DFT code, 3 runs (81 atoms): 598 to 695 s each on 16 vCPUs (AMD EPYC)."]}